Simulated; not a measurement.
{"material": "amorphous SiO₂/largely crystalline HfO₂ with an oxide layer of 75% Yb and 25% Be", "family": "dipole layers between amorphous silica and largely crystalline hafnia", "design": {"dopant": "Be", "codopant": "Yb", "share": 75}, "added_cations_1e14_per_cm2": {"Be": 1.81, "Yb": 5.44}, "method": "Learned potentials made this structure. NEP89 quenched the two films, and PET-MAD relaxed them, and then, with every mass set to 25 u, melted the middle of the stack at 5000 K, held it at 3200 K for 4.5 ps, cooled it to 1400 K in 9 ps and then to 100 K, and relaxed it. r²SCAN in VASP at 420 eV (PAW, Γ point, dipole correction) then relaxed it for up to 12 steps, towards 0.12 eV/Å. Atoms tagged 0 stayed where the potentials put them, and those tagged 2 moved as one body. A threshold shift is the vacuum step of a blank, which is the same stack with a layer of HfO₂, less this stack's. The learned potential is poor for open 4f shells, so it melted Lu in place of Yb, and only the DFT relaxation tells the two apart. There Yb is trivalent, with its 4f electrons held in the core, so their levels are left out of the gap. Our DFT code has no PAW file of Eu, Gd or Yb with 4f in the core, so VASP calculated these cells. The undoped ones are our DFT code's.", "check_against_measurements": "This method missed its check: for six elements, differences between mean shifts were 0.32 V off, where 0.25 was allowed and predicting no change gives 0.44. That supports a large change's direction, and not its size. The other quantities are unchecked. No measured shift was compared for Be. No measured shift was compared for Yb.", "limits": "There is no silicon channel, gate metal or fixed charge, and the layer was put at the interface by hand. The potentials have no explicit long-range electrostatics. PET-MAD's energies favour large dipoles more than r²SCAN's do, so it probably exaggerates differences between layers. The slab's free faces can set its gap. The melt's height is fixed by an assumed volume for each oxide, which the added thickness mostly repeats.", "note": "This is one small glass. Its step scatters from glass to glass by 0.6 to 1.2 V, depending on the layer, so only the mean of many is a prediction. A state's shares are of its weight inside VASP's PAW spheres, and another division would give other shares.", "zero_of_the_shifts": "The blank only adds HfO₂ to HfO₂, which should shift nothing, yet its vacuum step lies 0.26 ± 0.05 V from that of the stack with no layer, for an unknown cause. So the zero of these shifts is unsure by about that much, and those from the blank were mostly more negative than the measured ones.", "threshold_shift_of_all_cells_V": {"mean": -0.31, "standard_error": 0.082, "cells": 125, "mean_from_the_stack_with_no_layer": -0.051}, "r2SCAN": {"vacuum_step_hafnia_less_silica_eV": -1.703, "slab_gap_eV": 4.038, "highest_filled_state_shares": {"Si": 0.01, "O": 0.92, "Hf": 0.02, "Be": 0.0, "Yb": 0.05}, "lowest_empty_state_shares": {"Si": 0.0, "O": 0.14, "Hf": 0.85, "Be": 0.0, "Yb": 0.0}, "threshold_shift_V": -0.21, "largest_force_left_eV_per_angstrom": 0.193, "dopants": {"Be": {"effective_coordination_number": 3.33, "oxygen_bond_angstrom": 1.631, "share_of_its_oxygens_on_Si": 1.0, "share_of_its_oxygens_on_Hf": 0.57}, "Yb": {"effective_coordination_number": 5.35, "oxygen_bond_angstrom": 2.208, "share_of_its_oxygens_on_Si": 0.59, "share_of_its_oxygens_on_Hf": 0.59}}, "Si_O_Si_bridges": 36, "oxygens_on_one_Si": 23, "O_O_bonds": 0}, "structure_from_the_learned_potentials": {"cell_angstrom": [10.5, 10.5, 29.0], "elements": "Si Si O O O O Si Si O Si Si Si O O Si O O O O O Si Si Si O Si Si O O Si Si O Si O O O O O Si Si O O O O O O O O O O O Si O Si O O O Si O O O Si O O O O O O O O Si Si O O O O O O O O Hf Hf O Hf Hf O O Hf O O Hf Hf O O O Hf O O O O O O O Hf O O Hf Hf Hf Hf O O Hf Hf O O O Hf Hf O O O O O O Hf O O Hf Hf O O O O Hf O O Hf O O O Hf O Hf O Be O O O O O O Yb Yb Yb O O Yb O Be Yb O O Yb", "tags": "0101000101110111110101010110000011101111000110111011010110100001100110101222221122222221122112121212111111122221122122211121221212122111112211111111111111111111111", "positions_angstrom": [[0.085, 1.847, 6.438], [1.037, 8.114, 9.461], [5.733, 1.923, 9.101], [1.285, 1.123, 13.808], [9.48, 2.924, 5.807], [9.494, 8.159, 6.378], [8.336, 3.964, 6.434], [0.592, 7.296, 16.013], [6.788, 7.422, 6.149], [2.196, 2.409, 13.71], [6.909, 1.934, 10.236], [6.927, 0.547, 13.029], [6.843, 3.628, 5.86], [4.837, 4.376, 12.268], [4.673, 7.951, 11.481], [1.371, 3.944, 13.847], [8.206, 5.741, 10.405], [9.913, 9.32, 13.072], [8.656, 5.58, 6.33], [7.238, 9.444, 12.863], [0.212, 9.227, 6.73], [8.494, 4.318, 11.083], [4.4, 2.756, 8.706], [8.548, 4.719, 12.678], [8.275, 7.118, 6.81], [8.839, 7.091, 9.834], [9.558, 6.762, 15.705], [4.267, 8.167, 5.367], [3.259, 9.254, 6.117], [3.869, 7.798, 8.486], [1.657, 8.867, 6.006], [5.261, 3.991, 6.12], [5.28, 0.32, 18.665], [8.14, 0.754, 17.926], [7.113, 5.952, 16.383], [4.216, 2.88, 5.495], [1.423, 5.876, 16.006], [5.439, 0.13, 15.563], [5.753, 5.093, 16.304], [3.689, 3.348, 9.995], [1.594, 2.156, 5.889], [10.28, 0.24, 6.242], [2.362, 7.375, 8.913], [4.579, 8.201, 9.907], [1.334, 8.762, 10.868], [8.092, 7.309, 8.43], [8.32, 1.553, 9.5], [3.066, 2.45, 12.366], [7.16, 3.421, 10.879], [3.715, 9.208, 7.688], [3.564, 3.782, 11.542], [8.612, 8.264, 10.931], [5.203, 6.975, 6.046], [5.299, 8.046, 18.482], [8.313, 3.641, 8.015], [8.184, 1.265, 13.692], [8.575, 8.602, 12.519], [0.012, 2.103, 8.04], [10.415, 6.93, 9.562], [4.516, 6.73, 7.486], [3.172, 1.799, 6.166], [5.078, 5.465, 5.421], [3.427, 1.845, 7.777], [0.332, 6.26, 12.838], [9.719, 3.595, 10.263], [3.462, 0.288, 5.61], [4.916, 3.97, 7.733], [3.749, 8.599, 12.584], [6.516, 1.01, 11.507], [9.313, 2.744, 8.908], [1.689, 5.346, 12.974], [0.502, 9.185, 8.348], [8.168, 4.117, 17.964], [4.321, 4.248, 21.82], [1.844, 2.492, 23.578], [4.653, 5.997, 23.632], [9.903, 2.49, 23.632], [1.844, 5.995, 23.579], [0.312, 7.815, 17.588], [7.662, 7.855, 15.598], [3.21, 9.494, 22.105], [7.093, 9.496, 23.576], [5.798, 7.743, 23.206], [0.547, 4.239, 23.208], [4.321, 0.745, 21.821], [1.793, 7.745, 21.619], [0.546, 7.741, 23.206], [2.737, 6.406, 13.562], [6.651, 9.625, 15.896], [0.549, 0.74, 23.208], [8.461, 9.493, 22.105], [5.607, 4.073, 15.05], [4.42, 6.089, 16.371], [9.573, 0.742, 21.82], [4.22, 2.304, 18.294], [7.043, 7.741, 21.619], [2.946, 5.889, 19.912], [1.844, 9.492, 23.578], [2.848, 7.714, 17.968], [7.095, 5.996, 23.579], [0.308, 4.277, 17.793], [2.888, 9.49, 19.909], [6.928, 4.22, 19.475], [5.748, 5.939, 19.726], [2.841, 0.806, 17.967], [1.422, 7.72, 19.478], [1.533, 4.194, 19.482], [3.21, 5.996, 22.105], [5.796, 0.743, 23.207], [4.652, 9.493, 23.632], [7.091, 2.492, 23.577], [3.884, 9.522, 18.068], [9.391, 9.598, 17.95], [9.904, 5.991, 23.63], [1.793, 4.244, 21.622], [5.929, 7.2, 14.52], [8.46, 2.49, 22.106], [8.46, 5.991, 22.105], [4.65, 2.497, 23.633], [3.023, 2.504, 19.963], [2.804, 3.829, 17.763], [8.077, 7.863, 17.803], [9.571, 4.239, 21.821], [0.469, 2.474, 19.657], [3.21, 2.496, 22.105], [7.043, 0.743, 21.621], [7.933, 9.492, 19.901], [5.795, 4.245, 23.208], [1.45, 3.892, 16.147], [7.041, 4.245, 21.622], [9.258, 9.449, 15.939], [1.793, 0.746, 21.62], [9.572, 7.742, 21.818], [6.992, 7.639, 19.524], [8.36, 7.207, 13.411], [5.724, 2.579, 19.588], [6.999, 0.885, 19.536], [0.232, 0.583, 17.833], [4.322, 7.745, 21.818], [9.903, 9.491, 23.632], [1.439, 0.686, 19.476], [0.425, 5.995, 19.592], [4.25, 6.231, 18.428], [0.272, 9.38, 19.654], [4.704, 2.768, 15.25], [8.228, 6.03, 19.895], [5.823, 6.959, 11.764], [2.276, 4.807, 11.567], [8.209, 2.506, 20.01], [10.488, 2.531, 15.912], [4.137, 9.652, 15.952], [6.329, 5.508, 13.162], [9.561, 2.459, 17.966], [9.907, 0.652, 14.713], [5.575, 0.627, 13.992], [1.468, 8.309, 15.102], [3.873, 7.634, 14.898], [5.148, 1.629, 16.284], [9.342, 6.0, 13.14], [9.34, 5.913, 17.937], [5.427, 4.32, 17.756], [3.115, 2.749, 15.064], [1.375, 8.396, 12.875]]}, "structure_after_r2SCAN": {"cell_angstrom": [10.5, 10.5, 29.0], "elements": "Si Si O O O O Si Si O Si Si Si O O Si O O O O O Si Si Si O Si Si O O Si Si O Si O O O O O Si Si O O O O O O O O O O O Si O Si O O O Si O O O Si O O O O O O O O Si Si O O O O O O O O Hf Hf O Hf Hf O O Hf O O Hf Hf O O O Hf O O O O O O O Hf O O Hf Hf Hf Hf O O Hf Hf O O O Hf Hf O O O O O O Hf O O Hf Hf O O O O Hf O O Hf O O O Hf O Hf O Be O O O O O O Yb Yb Yb O O Yb O Be Yb O O Yb", "tags": "0101000101110111110101010110000011101111000110111011010110100001100110101222221122222221122112121212111111122221122122211121221212122111112211111111111111111111111", "positions_angstrom": [[0.085, 1.847, 6.438], [1.014, 8.082, 9.43], [5.733, 1.923, 9.101], [1.16, 0.713, 13.596], [9.48, 2.924, 5.807], [9.494, 8.159, 6.378], [8.336, 3.964, 6.434], [0.449, 6.803, 15.78], [6.788, 7.422, 6.149], [2.03, 2.033, 13.494], [6.898, 1.928, 10.245], [6.817, 0.374, 12.968], [6.843, 3.628, 5.86], [4.574, 4.104, 12.272], [4.666, 7.731, 11.448], [1.22, 3.594, 13.707], [8.256, 5.657, 10.429], [9.809, 9.122, 13.017], [8.656, 5.58, 6.33], [7.082, 9.284, 12.688], [0.212, 9.227, 6.73], [8.54, 4.262, 11.158], [4.4, 2.756, 8.706], [8.524, 4.591, 12.763], [8.275, 7.118, 6.81], [8.847, 7.001, 9.806], [9.455, 6.206, 15.29], [4.267, 8.167, 5.367], [3.259, 9.254, 6.117], [3.869, 7.798, 8.486], [1.657, 8.867, 6.006], [5.261, 3.991, 6.12], [5.072, -0.23, 18.459], [7.958, 0.233, 17.696], [7.008, 5.444, 16.134], [4.216, 2.88, 5.495], [1.317, 5.414, 15.8], [5.258, -0.28, 15.405], [5.649, 4.568, 16.09], [3.594, 3.338, 9.913], [1.594, 2.156, 5.889], [10.28, 0.24, 6.242], [2.362, 7.375, 8.913], [4.594, 8.166, 9.911], [1.264, 8.702, 10.858], [8.092, 7.309, 8.43], [8.305, 1.56, 9.504], [2.844, 2.149, 12.123], [7.152, 3.404, 10.955], [3.715, 9.208, 7.688], [3.33, 3.571, 11.461], [8.575, 8.176, 10.873], [5.203, 6.975, 6.046], [5.09, 7.519, 18.243], [8.313, 3.641, 8.015], [8.067, 0.984, 13.743], [8.452, 8.446, 12.452], [0.012, 2.103, 8.04], [10.421, 6.869, 9.498], [4.516, 6.73, 7.486], [3.172, 1.799, 6.166], [5.078, 5.465, 5.421], [3.427, 1.845, 7.777], [0.208, 6.076, 12.838], [9.73, 3.534, 10.296], [3.462, 0.288, 5.61], [4.916, 3.97, 7.733], [3.717, 8.292, 12.584], [6.479, 0.985, 11.494], [9.313, 2.744, 8.908], [1.498, 5.073, 12.893], [0.502, 9.185, 8.348], [7.978, 3.579, 17.726], [4.077, 3.707, 21.542], [1.6, 1.952, 23.3], [4.409, 5.457, 23.354], [9.659, 1.95, 23.354], [1.6, 5.454, 23.3], [0.068, 7.242, 17.345], [7.467, 7.434, 15.389], [2.966, 8.954, 21.827], [6.849, 8.955, 23.298], [5.554, 7.203, 22.928], [0.303, 3.699, 22.929], [4.077, 0.205, 21.543], [1.549, 7.204, 21.341], [0.302, 7.2, 22.928], [2.633, 6.059, 13.438], [6.463, 9.198, 15.678], [0.305, 0.2, 22.929], [8.217, 8.953, 21.826], [5.521, 3.541, 14.851], [4.312, 5.571, 16.148], [9.329, 0.201, 21.542], [4.007, 1.787, 18.069], [6.799, 7.2, 21.341], [2.729, 5.366, 19.655], [1.6, 8.952, 23.3], [2.658, 7.189, 17.714], [6.851, 5.455, 23.301], [0.128, 3.799, 17.543], [2.664, 8.954, 19.659], [6.717, 3.686, 19.214], [5.54, 5.412, 19.469], [2.641, 0.282, 17.744], [1.212, 7.18, 19.21], [1.324, 3.689, 19.228], [2.966, 5.456, 21.827], [5.552, 0.203, 22.929], [4.408, 8.953, 23.353], [6.847, 1.952, 23.298], [3.683, 9.002, 17.856], [9.183, 9.071, 17.734], [9.66, 5.451, 23.351], [1.549, 3.703, 21.344], [5.784, 6.781, 14.358], [8.216, 1.95, 21.828], [8.216, 5.451, 21.826], [4.406, 1.956, 23.355], [2.803, 1.968, 19.723], [2.65, 3.362, 17.564], [7.889, 7.341, 17.563], [9.327, 3.699, 21.543], [0.28, 1.951, 19.363], [2.966, 1.955, 21.826], [6.799, 0.202, 21.342], [7.719, 8.955, 19.648], [5.551, 3.704, 22.93], [1.324, 3.437, 15.934], [6.796, 3.704, 21.344], [9.051, 8.919, 15.739], [1.549, 0.205, 21.342], [9.327, 7.202, 21.539], [6.777, 7.106, 19.261], [8.202, 7.092, 13.359], [5.526, 2.042, 19.326], [6.794, 0.357, 19.277], [0.03, 0.041, 17.554], [4.078, 7.205, 21.54], [9.659, 8.95, 23.353], [1.227, 0.157, 19.206], [0.21, 5.476, 19.357], [4.05, 5.695, 18.18], [0.072, 8.846, 19.389], [4.589, 2.262, 14.999], [8.004, 5.495, 19.621], [5.713, 6.607, 11.636], [2.014, 4.548, 11.459], [7.995, 1.976, 19.753], [10.403, 2.065, 15.713], [3.966, 9.228, 15.762], [6.218, 5.092, 12.98], [9.378, 1.947, 17.704], [9.819, 0.208, 14.611], [5.424, 0.417, 13.898], [1.326, 7.915, 15.005], [3.749, 7.19, 14.772], [4.944, 1.183, 16.177], [9.278, 5.873, 13.506], [9.112, 5.378, 17.675], [5.276, 3.814, 17.537], [2.985, 2.318, 14.838], [1.299, 8.214, 12.811]]}, "run_times": ["melt and quench of 2 cells with the learned potential PET-MAD, 64 runs (163 atoms): 3,358 to 9,322 s each on 4 vCPUs (AMD EPYC).", "r²SCAN relaxation in VASP, 128 runs (163 atoms): 1,114 to 22,033 s each on 16 vCPUs (AMD EPYC, Intel Xeon).", "HSE06 single point in VASP, 4 runs (163 atoms): 1,211 to 2,397 s each on 16 vCPUs (AMD EPYC, Intel Xeon)."]}